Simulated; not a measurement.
{"formula": "MgTiO3", "space_group": "R-3", "property": "the electronic and static permittivities, Born charges and optical vibrations at Γ", "method": {"name": "the dielectric response, starting from the crystal as relaxed in HSE06", "program": "our DFT code", "run_in": "HSE06", "as_run": ["Our DFT code calculated the response to a field and the vibrations at Γ by perturbation theory in HSE06, for the relaxed crystal. The force constants come from a coarser k-mesh than usual, and are corrected by the change that r²SCAN shows between the two."], "by_quantity": ["birefringence: HSE06, of the electrons alone, at long wavelengths; in size", "refractive index: HSE06, of the electrons alone, at long wavelengths"], "in_general": "Perturbation theory gives the electronic permittivity and, except in most magnets, the Born charges. Where it can't take the ground state's functional, another stands in. Harmonic vibrations give the ions' part. Against measurements, r²SCAN's electronic permittivity was typically 5% off (HSE06's 2%), at worst 31% high or 66% low, and the top frequency 3%. Across 120 crystals, r²SCAN's static permittivity was typically 4% off below 20, and 21% above. Our DFT code gives the electrons' response and force constants. A repeat uses VASP. Our own scripts take slopes where runs give only forces or Berry phases, impose symmetry and sum rules, find the modes, and apply Gonze and Lee's formulas."}, "notes": ["Our DFT code calculated the response to a field and the vibrations at Γ by perturbation theory in HSE06, for the relaxed crystal. The force constants come from a coarser k-mesh than usual, and are corrected by the change that r²SCAN shows between the two."], "structure": {"cell": {"a": 5.043, "c": 13.871}, "sites": [["Mg", "6c", 0, 0, 0.1449], ["Ti", "6c", 0, 0, 0.3554], ["O", "18f", 0.0172, 0.3726, 0.9205]], "relaxed_in": "HSE06", "starting_structure": "a measured one from the Crystallography Open Database"}, "values": {"electronic_permittivity": 4.1, "static_permittivity": 18.0, "refractive_index": 2.024, "birefringence": 0.233, "lowest_optical_vibration_at_Γ_in_cm⁻¹": 225, "highest_vibration_at_Γ_without_the_longitudinal_shift_in_cm⁻¹": 727, "highest_vibration_at_Γ_with_the_longitudinal_shift_in_cm⁻¹": 830}, "notes_on_the_results": {"notes": ["Electronic permittivity ε∞, with the ions held: 4.41 in the plane of a and b and 3.48 along c, with a mean of 4.10. Well below the gap and above the vibrations, the mean gives a refractive index of 2.024, and the birefringence is 0.233, with the lower index for a field along c.", "Born charges in e, as means over directions: Mg +2.38 (principal values +2.24, +2.24 and +2.66), Ti +4.68 (principal values +3.05, +5.49 and +5.49), O −2.35 (principal values −3.56, −2.17 and −1.32).", "Static permittivity, with the ions free and the cell held: 21.0 in the plane of a and b and 12.0 along c, with a mean of 18.0. Of the 13.9 that the ions add to the mean, 5.13 comes from the vibration at 322 cm⁻¹ (kinetic energy 52% Mg and 40% O), 3.16 from that at 271 cm⁻¹ (39% O, 35% Ti and 26% Mg) and 2.13 from that at 305 cm⁻¹ (53% O and 46% Mg). The polar vibrations' mean frequency, weighted by what each adds and taken over inverse squares, is 327 cm⁻¹.", "Optical vibrations at Γ, without the longitudinal shift, run from 225 to 727 cm⁻¹, and number 27. The lowest one's kinetic energy is 74% Ti and 24% Mg, and the highest one's 93% O. With the field that a long polar wave brings, the highest frequency in any direction is 830 cm⁻¹, and that vibration's kinetic energy is 66% O and 28% Ti."]}, "run_times": {"this_calculation": ["Our DFT code, HSE06 DFPT Γ-point phonons with their ground state (10 atoms, 4×4×4 k-mesh): 3.4 min on 16 vCPUs (Intel Xeon).", "Our DFT code, r²SCAN DFPT Γ-point phonons with their ground state, 2 runs (10 atoms): 35 s (4×4×4 k-mesh) and 2.1 min (98 k-points) on 16 vCPUs (Intel Xeon).", "Our DFT code, HSE06 single point (10 atoms, 3×3×3 k-mesh): 14 s on 16 vCPUs (Intel Xeon).", "Our DFT code, HSE06 DFPT permittivity and Born charges with their ground state (10 atoms, 3×3×3 k-mesh, 4×4×4 k-mesh for the field's response in a reduced basis, 3×3×3 k-mesh for the exact exchange in that response): 15 min on 16 vCPUs (Intel Xeon).", "Together these used 5.7 vCPU-hours."]}}